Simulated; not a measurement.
{"formula": "Sr2MgSb2", "space_group": "Cmc2_1", "property": "Pockels effect", "method": {"name": "r²SCAN perturbation theory for χ⁽²⁾, the Raman tensors and the Born charges, and r²SCAN+rVV10 finite displacements for the vibrations at Γ, in a clamped cell at 0 K and at low optical frequency", "program": "The DFT code, with our own scripts for combining those by Veithen, Gonze and Ghosez's formula", "known_error": "In our tests on three crystals whose gaps in r²SCAN are under 1.5 eV, CdSe's r was 0.9 times the measured one, GaAs's 1.4 times, and CuCl's had the wrong sign."}, "notes": ["r is in Voigt's notation, with x, y and z along a, b and c. Symmetry gives the entries that aren't listed, and all change sign in the inverted crystal.", "Each largest value is over all polarisations of the light and directions of the field. The field's sense, which isn't given, is the one that makes r positive, and its parts' signs follow that.", "A field E changes the refractive index n by −n³rE/2.", "The values leave out spin–orbit coupling.", "The remaining notes are on the crystal's structure and ground state.", "Without spin–orbit coupling, a narrow gap in r²SCAN+rVV10 of a compound of Sb, Te, Hg or Tl can be too wide as well as too narrow.", "With spin–orbit coupling a gap in r²SCAN+rVV10 is usually too narrow, so it needn't be nearer the real one than the gap without."], "structure": {"cell": {"a": 4.766, "b": 17.834, "c": 7.938}, "sites": [["Sr", "4a", 0, 0.0293, 0], ["Sr", "4a", 0, 0.2027, 0.3264], ["Mg", "4a", 0, 0.4051, 0.1545], ["Sb", "4a", 0, 0.1713, 0.7423], ["Sb", "4a", 0, 0.4364, 0.7891]], "relaxed_in": "r²SCAN+rVV10", "starting_structure": "a calculated one, made by putting other elements into a structure from the Materials Project or the Crystallography Open Database and relaxing it with the learned potential PET-OMat"}, "values": {"largest_r_pm_per_V": 1.9, "largest_n3r_pm_per_V": 44.5, "largest_n3r_over_the_permittivity_along_the_field_pm_per_V": 3.11, "of_the_largest_r": {"light_polarised": "along b", "field": "along c", "electrons_part_pm_per_V": 0.74, "ions_part_pm_per_V": 1.16, "clamped_permittivity_along_the_field": 14.3, "vibrations_that_give_most": [{"frequency_cm-1": 108, "part_pm_per_V": 1.07, "kinetic_energy": "81% on Sb and 17% on Sr"}, {"frequency_cm-1": 129, "part_pm_per_V": -0.72, "kinetic_energy": "54% on Sr and 42% on Sb"}, {"frequency_cm-1": 168, "part_pm_per_V": 0.38, "kinetic_energy": "83% on Mg and 16% on Sb"}]}, "r_pm_per_V": {"r23": 1.9, "r42": 1.21, "r51": -0.66, "r33": 0.35, "r13": 0.11}, "electrons_parts_pm_per_V": {"r23": 0.74, "r42": 0.73, "r51": -0.53, "r33": 0.96, "r13": -0.51}, "ions_parts_pm_per_V": {"r23": 1.16, "r42": 0.48, "r51": -0.13, "r33": -0.61, "r13": 0.62}, "refractive_indices_for_light_polarised": {"along a": 2.928, "along b": 2.861, "along c": 2.875}}, "ground_state": {"method": "r²SCAN+rVV10", "program": "dft", "energy_above_hull_meV_per_atom": 0, "magnetic_order": "none"}, "notes_on_the_results": {"notes": ["The electrons' response keeps r²SCAN's own gap, which is about 1.2 eV on its k-mesh, though a mesh can miss the band edges. The cell is clamped, as above its acoustic resonances, so the part that a piezoelectric strain adds is left out.", "The product n³r is largest for about the same light and field as r.", "The ratio of n³r to the clamped permittivity along the field is largest for about the same light and field as r."]}, "run_times": {"this_property": ["r²SCAN DFPT Raman tensors and χ⁽²⁾ with their ground state (10 atoms, 75 k-points, 320-point k-mesh for the density and further k-points of its own for the field's response): 9.2 min on 16 vCPUs (AMD EPYC).", "r²SCAN+rVV10 finite-difference Γ-point phonons with their ground state (10 atoms, 80 k-points): 1.8 min on 16 vCPUs (AMD EPYC).", "r²SCAN DFPT permittivity and Born charges with their ground state (10 atoms, 80 k-points, 270-point k-mesh for the density and further k-points of its own for the field's response): 58 s on 16 vCPUs (AMD EPYC).", "Together these used 3.2 vCPU-hours."]}}